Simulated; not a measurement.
{"formula": "La2Nb2N5", "space_group": "C2/m", "property": "electric field gradients and quadrupole couplings", "method": {"name": "r²SCAN", "program": "dft", "known_error": "In our tests on 74 crystals, 83 quadrupole couplings of various elements lay typically 10% from the measured ones, and within 25% four times in five, though small ones can be far off."}, "notes": ["The gradients are for atoms at rest. Vzz is the tensor's principal value of largest size. A coupling is the size of eQVzz/h, for the isotope's tabulated quadrupole moment Q (Stone, IAEA, INDC(NDS)-0833, 2021). A site's number counts its element's sites in the structure's order."], "caution": "Some of these results are doubtful; see the notes after them.", "values": {"sites": {"La": {"Vzz_1e21_V_per_m2": 18.8, "asymmetry": 0.38, "isotope": "139La", "quadrupole_coupling_size_MHz": 93.7, "highest_NQR_line_MHz": 19.8}, "Nb": {"Vzz_1e21_V_per_m2": 12.9, "asymmetry": 0.36, "Vzz_axis": "at 38° to its shortest bond (to N)", "isotope": "93Nb", "quadrupole_coupling_size_MHz": 99.7, "highest_NQR_line_MHz": 16.4}, "N1": {"Vzz_1e21_V_per_m2": -0.8, "asymmetry": 0.78, "isotope": "14N", "quadrupole_coupling_size_MHz": 0.395, "highest_NQR_line_MHz": 0.374}, "N2": {"Vzz_1e21_V_per_m2": -1.88, "asymmetry": 0.84, "isotope": "14N", "quadrupole_coupling_size_MHz": 0.931, "highest_NQR_line_MHz": 0.893}, "N3": {"Vzz_1e21_V_per_m2": -1.13, "asymmetry": 0.94, "isotope": "14N", "quadrupole_coupling_size_MHz": 0.559, "highest_NQR_line_MHz": 0.551}}}, "structure": {"cell": {"a": 11.449, "b": 4.271, "c": 5.783, "beta": 111.31}, "sites": [["La", "4i", 0.3954, 0, 0.6696], ["Nb", "4i", 0.1564, 0, 0.8875], ["N", "2a", 0, 0, 0], ["N", "4i", 0.1615, 0, 0.5656], ["N", "4i", 0.3473, 0, 0.0899]], "relaxed_in": "r²SCAN", "starting_structure": "a calculated one from the Alexandria database"}, "ground_state": {"method": "r²SCAN", "program": "dft", "energy_above_hull_meV_per_atom": 40, "magnetic_order": "none"}, "notes_on_the_results": {"notes": ["By Löwdin's projections, Nb's d orbitals hold 3.61 electrons, and dxy + dx²−y² − (dxz + dyz)/2 − dz² is −0.03, with z along the axis of Vzz. These counts move charge from anions to cations, so they compare only between sites with like neighbours, and to about 0.03 electron. A positive imbalance makes Vzz more positive, but uneven p orbitals, which aren't counted, often outweigh it.", "At La, N1, N2 and N3, a coarser mesh of k-points may change the gradient by up to a quarter, or by 0.04 × 10²¹ V/m² where it is small.", "Where the asymmetry is near 1, Vzz's sign and axis say little."]}, "run_times": {"this_property": ["r²SCAN single point with electric field gradients, 2 runs (9 atoms): 13 s (1,485 k-points) and 28 s (3,360 k-points) on 16 vCPUs (AMD EPYC).", "r²SCAN single point (9 atoms, 720 k-points): 18 s on 16 vCPUs (AMD EPYC).", "Together these used 16 vCPU-minutes."]}}